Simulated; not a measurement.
{"formula": "Ca5SnS6", "space_group": "C2/m", "property": "Seebeck coefficient against doping and temperature", "of": {"carriers": "electrons"}, "method": {"name": "Boltzmann equation at a constant relaxation time, on HSE06's bands with spin–orbit coupling, as our own script fitted them to its levels and r²SCAN's", "program": "The DFT code and BoltzTraP2 26.3.1", "known_error": "In our only tests with gaps over 1 eV in r²SCAN, on three oxides and TiCoSb, whose gaps reach 2.2 eV, it fell short of all 14 measured coefficients, typically by a third."}, "notes": ["BoltzTraP2 interpolated the bands from 459 k-points that symmetry leaves distinct, and misses further points near the edges by about 1 meV.", "Each mass is that of one parabolic band with as many electrons and the same conductivity or Seebeck coefficient.", "The values without an axis are for grains of all orientations side by side. In so low a symmetry the axes are the conductivity's principal ones, which are found anew at each doping and temperature.", "While one sign of carrier conducts, the coefficient depends on how the relaxation time changes with energy, and not on its length. The second set of values has scattering in proportion to the density of states, which in doped crystals missed measurements by more, nearly always falling short, and sometimes had the wrong sign.", "The highest power factor is sought among the dopings of 10¹⁷ to 10²¹ per cm³ that give the coefficient the carriers' own sign, and leave the Fermi level within 0.5 eV of the gap.", "Doping only moves the Fermi level in the static crystal's bands, which is crude at 10²¹ per cm³. Phonon drag and polarons are left out, and whether the crystal can be so doped or so heated isn't calculated.", "The remaining notes are on the crystal's structure and ground state.", "The gap in r²SCAN is typically 20 to 30% too narrow, by our tests."], "values": {"net_doping_per_cm3": [1e+18, 1e+19, 1e+20, 1e+21], "seebeck_coefficient_microvolt_per_K": {"300 K": [-502, -306, -130, -29], "600 K": [-593, -395, -205, -57], "900 K": [-643, -445, -251, -83]}, "seebeck_coefficient_with_scattering_by_density_of_states_microvolt_per_K": {"300 K": [-446, -254, -94, -12], "600 K": [-543, -346, -163, -28], "900 K": [-595, -397, -206, -45]}, "seebeck_coefficient_by_axis_microvolt_per_K": {"best conducting": {"300 K": [-499, -303, -129, -32], "600 K": [-591, -394, -205, -64], "900 K": [-645, -447, -253, -92]}, "second": {"300 K": [-499, -303, -129, -29], "600 K": [-592, -394, -205, -53], "900 K": [-642, -444, -250, -82]}, "third": {"300 K": [-508, -311, -132, -26], "600 K": [-595, -398, -207, -55], "900 K": [-643, -445, -250, -75]}}, "conductivity_over_relaxation_time_1e18_per_ohm_m_s": {"300 K": [0.064, 0.64, 6.3, 58], "600 K": [0.062, 0.62, 6.2, 56], "900 K": [0.061, 0.61, 6.0, 54]}, "conductivity_over_relaxation_time_by_axis_1e18_per_ohm_m_s": {"best conducting": {"300 K": [0.067, 0.66, 6.5, 59], "600 K": [0.064, 0.64, 6.3, 58], "900 K": [0.062, 0.62, 6.1, 57]}, "second": {"300 K": [0.065, 0.65, 6.3, 58], "600 K": [0.063, 0.63, 6.2, 55], "900 K": [0.061, 0.61, 6.0, 53]}, "third": {"300 K": [0.06, 0.6, 6.1, 57], "600 K": [0.06, 0.6, 6.0, 55], "900 K": [0.059, 0.59, 5.9, 51]}}, "fermi_level_above_the_conduction_band_bottom_eV": {"300 K": [-0.08, -0.02, 0.07, 0.33], "600 K": [-0.22, -0.1, 0.04, 0.32], "900 K": [-0.38, -0.2, -0.01, 0.31]}, "conductivity_mass_in_electron_masses": {"300 K": [0.44, 0.44, 0.45, 0.49], "600 K": [0.45, 0.45, 0.46, 0.5], "900 K": [0.46, 0.46, 0.47, 0.53]}, "seebeck_mass_in_electron_masses": {"300 K": [1.1, 1.1, 1.1, 0.96], "600 K": [1.1, 1.1, 1.1, 0.97], "900 K": [1.1, 1.1, 1.1, 0.97]}, "highest_power_factor_over_relaxation_time_1e10_W_per_m_K2_s": {"300 K": 11, "600 K": 29, "900 K": 48}, "doping_at_that_power_factor_per_cm3": {"300 K": 1e+20, "600 K": 3e+20, "900 K": 4e+20}, "seebeck_coefficient_at_that_power_factor_microvolt_per_K": {"300 K": -128, "600 K": -138, "900 K": -152}, "gap_of_these_bands_eV": 2.68}, "structure": {"cell": {"a": 7.02, "b": 12.158, "c": 7.015, "beta": 109.49}, "sites": [["Ca", "2a", 0, 0, 0], ["Ca", "4g", 0, 0.3351, 0], ["Ca", "4h", 0, 0.1672, 0.5], ["Sn", "2d", 0, 0.5, 0.5], ["S", "4i", 0.2454, 0, 0.7534], ["S", "8j", 0.2462, 0.1694, 0.247]], "relaxed_in": "r²SCAN", "starting_structure": "a calculated one from the Alexandria database"}, "ground_state": {"method": "r²SCAN", "program": "dft", "energy_above_hull_meV_per_atom": 33, "magnetic_order": "none"}, "notes_on_the_results": {"notes": ["The bands are r²SCAN's, corrected by a fit to HSE06's own levels at 38 k-points. Near the edges the fit misses a point that is left out of it by about 2 meV, on average.", "The bands have a gap of 2.68 eV, against a gap of 2.18 eV in r²SCAN with spin–orbit coupling.", "Within 0.3 eV of their bottom, the conduction bands have minima at the zone-boundary point k = (0, 1, 0) (one valley) and at the zone-boundary point k = (0.5, 0.5, −0.5) (2 valleys, 0.01 eV higher). Here k is in the reciprocal axes of the conventional cell. Valleys with a barrier of under 15 meV between them count as one."]}, "run_times": {"this_property": ["r²SCAN+SOC single point with band energies, 8 runs (12 atoms, 36 k-points): from 9 s (bands at 5 k-points) to 48 s (bands at 84 k-points) on 16 vCPUs, summing to 3.8 min.", "Gaussian-process model of a hybrid's correction to the bands, 3 runs: 2 s each on 4 vCPUs (AMD EPYC), summing to 6 s.", "HSE06+SOC single point with band energies, 2 runs (12 atoms, 18 k-points, light settings): 84 s (bands at 12 k-points) and 89 s (bands at 18 k-points) on 16 vCPUs (AMD EPYC).", "BoltzTraP2, band interpolation and Boltzmann transport (12 atoms, 9 bands, 459 irreducible k-points): 5 s on 4 vCPUs (AMD EPYC).", "BoltzTraP2, band interpolation and search for valleys (12 atoms, 9 bands, 459 irreducible k-points): 3 s on 4 vCPUs (AMD EPYC).", "Together these used 1.8 vCPU-hours."]}}